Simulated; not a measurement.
{"formula": "AgFe2I2Br6", "space_group": "P-1", "property": "refractive index and optical absorption", "method": {"name": "r²SCAN+U+rVV10 by independent particles, moved to HSE06's gap, without excitons, local fields, phonons or spin–orbit coupling", "program": "dft", "known_error": "We have no test on magnets, and in our tests on 54 other crystals with direct gaps over 1.2 eV, it missed the refractive index measured below the gap by 3% on average."}, "notes": ["In a magnet one shift for all transitions is crude, and those within an ion's own shell, which colour many such crystals, are missing. If p, d or f levels of I form a band edge, spin–orbit coupling mixes them, which can shrink the spread between polarisations.", "Spin–orbit coupling, which is left out, narrows the band gap by an estimated 0.10 eV, and may move the onsets by as much.", "The onsets share the error of HSE06's gap. In our tests on 44 magnetic insulators of 3d metals, HSE06 missed the measured gap, mostly an edge of absorption, by 0.7 eV on average, and was usually too wide.", "The remaining notes are on the crystal's structure and ground state.", "In our tests on five chlorides and bromides, the gap in r²SCAN with a U was up to 1.5 eV too narrow.", "r²SCAN+U+rVV10 can choose the wrong magnetic order, or give one to a crystal that really has none."], "caution": "The crystal's structure or ground state is in some doubt; see the notes after the results.", "structure": {"cell": {"a": 6.664, "b": 11.282, "c": 11.48, "alpha": 117.5, "beta": 90.16, "gamma": 94.67}, "sites": [["Ag", "1a", 0, 0, 0], ["Ag", "1f", 0.5, 0, 0.5], ["Fe", "2i", 0.0336, 0.2298, 0.7624], ["Fe", "2i", 0.4605, 0.7628, 0.7386], ["I", "2i", 0.1115, 0.5004, 0.8863], ["I", "2i", 0.3675, 0.505, 0.6476], ["Br", "2i", 0.1739, 0.1557, 0.5579], ["Br", "2i", 0.1879, 0.1943, 0.2483], ["Br", "2i", 0.1955, 0.165, 0.9001], ["Br", "2i", 0.3093, 0.8291, 0.5963], ["Br", "2i", 0.3162, 0.8122, 0.2508], ["Br", "2i", 0.3232, 0.8496, 0.947]], "relaxed_in": "r²SCAN+U+rVV10 (U = 2.5 eV on Fe)", "starting_structure": "a calculated one from the Alexandria database"}, "values": {"refractive_index_at_long_wavelengths": 2.79, "electronic_permittivity": 7.76, "refractive_index_at_589_nm": 2.19, "refractive_index_at_589_nm_by_polarisation": {"at 38° from c": 2.05, "at 38° from a": 2.24, "at 47° from b": 2.63}, "birefringence_at_long_wavelengths": 1.638, "birefringence_at_589_nm": 0.583, "abbe_number": null, "onset_of_direct_absorption_at_1_per_μm_eV": 1.1, "onset_above_band_gap_eV": 0.0, "onset_of_direct_absorption_at_10_per_μm_eV": 1.1, "direct_absorption_at_589_nm_per_μm": 22, "efficiency_of_an_ideal_solar_cell_0.5_μm_thick_by_direct_absorption_percent": 33.0}, "ground_state": {"method": "r²SCAN+U+rVV10", "program": "dft", "energy_above_hull_meV_per_atom": 110, "magnetic_order": "antiferromagnetic"}, "notes_on_the_results": {"notes": ["Every transition is moved up by 0.27 eV, which makes the least direct gap 1.10 eV, as in HSE06. That is also its band gap.", "The transition across r²SCAN+U+rVV10's least direct gap is allowed: its Kane energy 2|p|²/m is 3.07 eV, as a mean over polarisations.", "Some polarisation reaches 1 per μm at 1.10 eV, and at 1.58 eV all of them do, a spread of 0.48 eV. The first polarisation lies at 30° from c and the last at 33° from a, 90° apart.", "Up to 8 eV, the mean ε₂, smoothed by 0.1 eV, has peaks of 14 at 1.2 eV, 4.7 at 2.1 eV, 3.3 at 3.0 eV and 2.4 at 6.2 eV.", "Light of 589 nm lies above the direct gap, so the index there is the real part of a complex one, which we haven't tested and which can change fast with the wavelength. The mean index doesn't rise from 656 nm to 486, where it is 2.46 and 1.65, so it has no Abbe number.", "Sunlight (AM1.5G) offers 44.2 mA/cm² above the band gap of 1.10 eV, of which a film 500 nm thick on a mirror, with no reflection at its front, absorbs 44.1. With only the radiative loss of a perfect absorber with that gap, a film's efficiency would be 33.0%.", "The remaining notes are on the crystal's structure and ground state.", "The crystal's relaxation began in space group P-3 with 11 atoms in the primitive cell, and didn't keep that symmetry.", "The pattern of the opposed spins is in doubt, since the order that was lowest in rougher runs seems to lack a change of structure by which the ground state gained.", "Against the structure on which the magnetic orders were first compared, the lowest one's relaxation strains the crystal by up to 13.6% and shifts atoms by up to 1.04 Å."]}, "run_times": {"this_property": ["HSE06 single point with band energies (44 atoms, 4 k-points, bands at 3 k-points, spin-polarised): 3.0 min on 32 vCPUs (Intel Xeon).", "PBEsol+U single point (44 atoms, 4 k-points, spin-polarised): 17 s on 16 vCPUs (Intel Xeon).", "HSE06 single point (44 atoms, 4 k-points, spin-polarised): 1.8 min on 32 vCPUs (Intel Xeon).", "r²SCAN+U+rVV10 single point with independent-particle optics (44 atoms, 128 k-points, 552 bands, k·p interpolation between the k-points, spin-polarised): 33 min on 32 vCPUs (Intel Xeon).", "r²SCAN+U+rVV10 single point with independent-particle optics (44 atoms, 128 k-points, 1 k-point for the optics, 112 empty bands, spin-polarised): 11 min on 32 vCPUs (Intel Xeon).", "Together these used 26 vCPU-hours."]}}